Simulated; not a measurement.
{"formula": "InAlSe3", "space_group": "Cmc2_1", "property": "effective masses", "method": {"name": "r²SCAN+rVV10 without spin–orbit coupling or phonons, as the bare bands' conductivity masses, averaged over each edge's carriers at 300 K", "program": "The DFT code and BoltzTraP2 26.3.1", "known_error": "In our tests against HSE06 with spin–orbit coupling, r²SCAN's mean masses were 8% off for the electrons of 12 semiconductors and 13% off for the holes of nine, which were mostly too light."}, "notes": ["The layers lie in the ac plane.", "A carrier's mass is the harmonic mean over directions.", "The distance to the next band is the least at one k-point, among the states within 0.1 eV of the edge.", "Spin–orbit coupling on its heavy atoms can change the masses markedly.", "Coordinates of k are in the reciprocal axes of the conventional cell.", "The remaining notes are on the crystal's structure and ground state.", "The gap in r²SCAN+rVV10 is typically 20 to 30% too narrow, by our tests."], "structure": {"cell": {"a": 3.927, "b": 20.327, "c": 6.438}, "sites": [["In", "4a", 0, 0.1652, 0], ["Al", "4a", 0, 0.3828, 0.0633], ["Se", "4a", 0, 0.0638, 0.7053], ["Se", "4a", 0, 0.2784, 0.2465], ["Se", "4a", 0, 0.3973, 0.6995]], "relaxed_in": "r²SCAN+rVV10", "starting_structure": "a calculated one from the Alexandria database"}, "values": {"electron_mass_mₑ": 0.23, "electron_masses_by_direction_mₑ": {"along a": 0.2, "along b": 0.24, "along c": 0.28}, "electron_mass_within_layers_mₑ": 0.23, "electron_density_of_states_mass_mₑ": 0.22, "effective_density_of_conduction_states_at_300_K_per_cm3": 2.6e+18, "conduction_bottom_at": "Γ", "distance_to_the_next_conduction_band_eV": 0.99, "hole_mass_mₑ": 1.1, "hole_masses_by_direction_mₑ": {"along b": 0.63, "along a": 1.2, "along c": 2.7}, "hole_mass_within_layers_mₑ": 1.6, "hole_density_of_states_mass_mₑ": 3.3, "effective_density_of_valence_states_at_300_K_per_cm3": 1.5e+20, "valence_top_at": "near k = (0.13, 0.38, 0)", "distance_to_the_next_valence_band_eV": 0.03}, "ground_state": {"method": "r²SCAN+rVV10", "program": "dft", "energy_above_hull_meV_per_atom": 8, "magnetic_order": "none"}, "notes_on_the_results": {"notes": ["The remaining notes are on the crystal's structure and ground state.", "The crystal lies 8 meV per atom above another structure of this formula, one from the Materials Project in space group P6_1."]}, "run_times": {"this_property": ["r²SCAN+rVV10 single point with band energies, 6 runs (10 atoms, 36 k-points): from 12 s (bands at 62 k-points) to 24 s (bands at 320 k-points) on 16 vCPUs (AMD EPYC), summing to 1.9 min.", "r²SCAN+rVV10 single point with band energies (10 atoms, 36 k-points, bands at 1 k-point): 11 s on 4 vCPUs (AMD EPYC).", "BoltzTraP2, band interpolation and Boltzmann transport (10 atoms, 7 bands, 710 irreducible k-points): 33 s on 4 vCPUs (AMD EPYC).", "Together these used 33 vCPU-minutes."]}}